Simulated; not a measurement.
{"formula": "Sc2Co4GaGe3", "space_group": "P-4m2", "property": "plasma frequency and Fermi velocity", "method": {"name": "r²SCAN", "program": "The DFT code and BoltzTraP2 26.3.1", "known_error": "In our tests on 28 metals, its plasma frequencies missed the measured ones by 13% in the median and were mostly too high, most of all in the magnets Fe and FeSn, at 1.7 and 2.6 times the measured."}, "notes": ["BoltzTraP2 interpolated the bands from 2191 irreducible k-points. The sums over the Fermi surface are at 300 K, without spin–orbit coupling, averaged over magnetic domains. The plasma frequency is Drude's, unscreened. All electrons are taken to have one mean free path λ, which isn't calculated. Correlations that make electrons heavier are left out.", "These are the figures of the magnetic order that is given, and can change much with that order.", "The remaining notes are on the crystal's structure and ground state.", "r²SCAN puts the magnetic metals Cr, Fe and Co too low in energy beside many of their compounds, so one that has been made can seem unstable, most of all where that element is among its competing phases."], "caution": "The crystal's structure or ground state is in some doubt; see the notes after the results.", "structure": {"cell": {"a": 3.826, "c": 9.943}, "sites": [["Sc", "2g", 0, 0.5, 0.252], ["Co", "1a", 0, 0, 0], ["Co", "1b", 0.5, 0.5, 0], ["Co", "2g", 0, 0.5, 0.6414], ["Ga", "1c", 0.5, 0.5, 0.5], ["Ge", "1d", 0, 0, 0.5], ["Ge", "2g", 0, 0.5, 0.8696]], "relaxed_in": "r²SCAN", "starting_structure": "a calculated one from the Alexandria database"}, "values": {"plasma_frequency_eV": 2.29, "rms_fermi_velocity_1e5_m_per_s": 1.89, "resistivity_times_mean_free_path_1e-16_ohm_m2": 20.0, "lowest_plasma_frequency_eV": 1.8, "highest_plasma_frequency_eV": 2.5, "resistivity_times_mean_free_path_along_best_axis_1e-16_ohm_m2": 17.2, "resistivity_times_mean_free_path_along_worst_axis_1e-16_ohm_m2": 29.5}, "ground_state": {"method": "r²SCAN", "program": "dft", "energy_above_hull_meV_per_atom": 112, "magnetic_order": "antiferromagnetic"}, "notes_on_the_results": {"notes": ["The plasma frequency is 2.50 eV in the ab plane and 1.80 along c, with a root mean square of 2.29. On their own k-mesh, these sums have 0.82 states per eV and atom at the Fermi level.", "The resistivity times λ is 17.2 × 10⁻¹⁶ Ω m² in the ab plane and 29.5 along c, with a harmonic mean of 20.0.", "The remaining notes are on the crystal's structure and ground state.", "DFT often gives a metal weak moments that the real one lacks, so this one's may not be real."]}, "run_times": {"this_property": ["r²SCAN single point with band energies, 15 runs (20 atoms, 294 k-points, spin-polarised): from 82 s (bands at 60 k-points) to 5.0 min (bands at 366 k-points) on 16 vCPUs, summing to 49 min.", "BoltzTraP2, band interpolation and Boltzmann transport, 5 runs (20 atoms): from 4 s (20 bands, 60 irreducible k-points) to 34 s (20 bands, 2,191 irreducible k-points) on 4 vCPUs (AMD EPYC), summing to 55 s.", "Together these used 13 vCPU-hours."]}}